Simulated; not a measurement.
{"formula": "CaCuP2O7", "space_group": "P2_1/c", "property": "relaxed structure and ground state", "method": {"name": "PBE+D3", "program": "dft", "in_general": "The crystal is relaxed with density functional theory in a plane-wave PAW code, using PBE+D3, with spin. That is PBE, a GGA functional, with the D3(BJ) correction for dispersion forces. DFT starts from a learned potential's guess (PET-MAD or PET-OMat) where that lies near the starting structure, and from the starting structure too where the guess goes far. A few collinear magnetic orders are tried wherever a moment survives, and the relaxation keeps the starting symmetry unless such an order lowers it. All this is at 0 K, for perfectly ordered crystals, without zero-point energy, spin–orbit coupling or a Hubbard U."}, "structure": {"cell": {"a": 5.249, "b": 8.063, "c": 13.268, "beta": 112.02}, "sites": [["Ca", "4e", 0.0097, 0.1799, 0.2228], ["Cu", "4e", 0.3173, 0.64, 0.6107], ["P", "4e", 0.3256, 0.2006, 0.0141], ["P", "4e", 0.4059, 0.0275, 0.6627], ["O", "4e", 0.117, 0.1807, 0.8996], ["O", "4e", 0.1704, 0.0408, 0.7029], ["O", "4e", 0.2506, 0.103, 0.0999], ["O", "4e", 0.3032, 0.1046, 0.542], ["O", "4e", 0.3356, 0.6258, 0.7672], ["O", "4e", 0.3705, 0.666, 0.4696], ["O", "4e", 0.5012, 0.6493, 0.1543]], "relaxed_in": "PBE+D3", "starting_structure": "a measured one from the Crystallography Open Database", "before_relaxation": {"space_group": "P2_1/c", "cell": {"a": 5.21, "b": 8.057, "c": 13.285, "beta": 111.73}, "sites": [["Ca", "4e", 0.0114, 0.1772, 0.2236], ["Cu", "4e", 0.3122, 0.6406, 0.6102], ["P", "4e", 0.3276, 0.202, 0.016], ["P", "4e", 0.4125, 0.028, 0.6648], ["O", "4e", 0.1157, 0.1867, 0.9033], ["O", "4e", 0.1818, 0.045, 0.7071], ["O", "4e", 0.2519, 0.1021, 0.0995], ["O", "4e", 0.3106, 0.1067, 0.5465], ["O", "4e", 0.3269, 0.6207, 0.7653], ["O", "4e", 0.3735, 0.6662, 0.4715], ["O", "4e", 0.4934, 0.6492, 0.1542]]}}, "values": {"volume_Å3_per_atom": 11.83, "density_g_per_cm3": 3.54, "formation_energy_eV_per_atom": -2.212, "band_gap_eV": 0.89, "least_direct_gap_eV": 0.89, "magnetic_order": "antiferromagnetic", "net_spin_moment_μB_per_formula_unit": 0.0, "largest_atomic_spin_moment_μB": 0.64}, "measured": ["Measured at an unlisted temperature: a = 5.210 Å, b = 8.057 Å, c = 13.285 Å and β = 111.73° (Riou and Goreaud, Acta Crystallographica C, 1990; COD 1001428). The relaxed volume is 0.5% larger. In the measured cell, the relaxed fractional coordinates put every atom within 0.08 Å of its measured place."], "notes_on_the_results": {"notes": ["Relaxed CaCuP₂O₇: space group P2_1/c, 44 atoms in the primitive cell, 11.83 Å³ per atom, 3.54 g/cm³", "Neighbours: Ca has 8 O (7 at 2.39 to 2.59 and 1 at 2.93 Å) [1 more O at 3.27 Å]. Cu has 5 O at 1.93 to 2.26 Å [distorted CuO₅ square pyramid]. P1 and P2 have 4 O at 1.51 to 1.63 Å. O1 has 1 P at 1.51 Å, 1 Cu at 2.26 Å and 1 Ca at 2.47 Å. O2 has 1 P at 1.52 Å and 2 Ca at 2.39 and 2.45 Å. O3, O6 and O7 have 1 P at 1.53 to 1.55 Å, 1 Cu at 1.93 to 2.00 Å (P–O–Cu 113 to 135°) and 1 Ca at 2.48 to 2.59 Å. O4 has 2 P at 1.61 and 1.63 Å (125° apart). O5 has 1 P at 1.55 Å, 1 Cu at 2.05 Å (P–O–Cu 110°) and 2 Ca at 2.44 and 2.93 Å. The shortest Ca–Cu distance is 3.58 Å.", "Formation energy: −2.212 eV per atom, from fcc Ca (space group Fm-3m), fcc Cu (space group Fm-3m), black P (space group Cmce; measured enthalpies usually start from red P or else from white P, which lies higher) and O₂ molecules.", "Magnetism: antiferromagnetic, with no net moment. Spins are parallel out to 5.25 Å, and opposed in all of the Cu–Cu pairs at 5.32 Å and in none at 6.79 Å. The spins form (001) layers 2.7 to 3.4 Å apart, two up and two down. The moments within atomic spheres, whose radii are about 0.4 of each atom's shortest bond and so grow with it, are Cu ±0.64, O3 ±0.06, O5 ±0.05, O6 ±0.06, O7 ±0.06 μB.", "This is the lowest state found from 14 collinear starts. On the structure relaxed from parallel spins, rougher runs with fewer k-points give the states these energies in meV per Cu, by the share of Cu–Cu pairs that are opposed: this order (none at 4.18 Å, none at 4.65 Å and all at 5.32 Å), −2.0; all at 4.18 Å, none at 4.65 Å and all at 5.32 Å, −1.8; none at 4.18 Å, none at 4.65 Å and half at 5.32 Å, −0.9; all at 4.18 Å, all at 4.65 Å and all at 5.32 Å, −0.8; parallel, 0. With the full k-points, and relaxed only where that promised a gain, this state lies 1.9 meV per Cu below parallel spins. Relaxing this order promised next to no gain, so its structure is the one to which the parallel start relaxed. The list leaves out further states, from −0.8 up.", "Band gap (PBE+D3): 0.89 eV, direct, at the zone-boundary point k = (0.5, 0.5, −0.5). The valence bands are as high at the zone-boundary point k = (0.5, 0.5, 0), to within 0.01 eV. The conduction bands are as low at the zone-boundary point k = (0.5, 0, −0.5), to within 0.01 eV. Here k is in the reciprocal axes of the conventional cell."]}, "run_times": {"this_calculation": ["The learned potential PET-MAD, first guess at the structure, which DFT may not use (44 atoms): 16 s on 4 vCPUs (Intel Xeon).", "PBE+D3 single point, 21 runs (spin-polarised): from 11 s (44 atoms, 24 k-points, light settings) to 82 s (44 atoms, 72 k-points) on 16 vCPUs, summing to 9.6 min.", "PBE+D3 single point (44 atoms, 24 k-points, light settings): 34 s on 4 vCPUs (Intel Xeon).", "PBE+D3 relaxation (44 atoms, 36 k-points, spin-polarised, 6 steps): 55 s on 16 vCPUs (Intel Xeon).", "PBE+D3 single point with band energies, 2 runs (44 atoms, 72 k-points, spin-polarised): 2.4 min (bands at 155 k-points) and 2.9 min (bands at 128 k-points) on 16 vCPUs (AMD EPYC).", "s-dftd3, D3 dispersion energies at several volumes (44 atoms): 1 s on 4 vCPUs (AMD EPYC).", "Together these used 4.3 vCPU-hours."]}}